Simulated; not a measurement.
{"formula": "Ba4As2Cl", "space_group": "R-3m", "property": "Bader charges", "method": {"name": "r²SCAN+rVV10, with Bader's analysis of the density", "program": "our DFT code", "known_error": "In our tests on over 100 crystals, our DFT code's and VASP's mean charges of an element differed by 0.01 e in the median, and by about 0.3 e at most, in perchlorates, where our DFT code's match a calculation with all the electrons."}, "notes": ["Sites are numbered by element in the order of the structure's list, and are given only where an element's atoms differ by 0.05 e or more.", "A Bader charge is not an oxidation state: in a salt it's usually smaller, and in an alloy it also counts how the atoms share the space.", "Our own script averages the atoms' charges, and gives any maximum of the density on a bond between two like atoms of a non-metal or metalloid to those atoms.", "Electrons between the atoms, as in an electride, count as an atom's unless the density has a maximum there."], "values": {"mean_charges_e": {"Ba": 1.16, "As": -1.88, "Cl": -0.88}, "charges_of_unlike_sites_e": {"Ba1": 0.96, "Ba2": 1.37}, "mean_basin_volumes_Å3": {"Ba": 42.3, "As": 48.2, "Cl": 36.6}}, "structure": {"cell": {"a": 4.725, "c": 46.868}, "sites": [["Ba", "6c", 0, 0, 0.1162], ["Ba", "6c", 0, 0, 0.291], ["As", "6c", 0, 0, 0.4125], ["Cl", "3a", 0, 0, 0]], "relaxed_in": "r²SCAN+rVV10", "starting_structure": "a calculated one from the Alexandria database"}, "ground_state": {"method": "r²SCAN+rVV10", "program": "our DFT code", "energy_above_hull_meV_per_atom": 43, "magnetic_order": "none"}, "run_times": {"this_property": ["Our DFT code, r²SCAN+rVV10 single point with Bader charges (7 atoms, 392 k-points): 46 s on 4 vCPUs (Intel Xeon)."]}}